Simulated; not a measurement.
{"formula": "MgZnAl4", "space_group": "Pmmm", "property": "electric field gradients and quadrupole couplings", "method": {"name": "r²SCAN", "program": "dft", "known_error": "In our tests on 74 crystals, 83 quadrupole couplings of various elements lay typically 10% from the measured ones, and within 25% four times in five, though small ones can be far off."}, "notes": ["The gradients are for atoms at rest. Vzz is the tensor's principal value of largest size. A coupling is the size of eQVzz/h, for the isotope's tabulated quadrupole moment Q (Stone, IAEA, INDC(NDS)-0833, 2021). A site's number counts its element's sites in the structure's order."], "caution": "Some of these results are doubtful; see the notes after them.", "values": {"sites": {"Mg": {"Vzz_1e21_V_per_m2": -0.31, "asymmetry": 0.96, "isotope": "25Mg", "quadrupole_coupling_size_MHz": 1.51, "highest_NQR_line_MHz": 0.403}, "Zn": {"Vzz_1e21_V_per_m2": 1.81, "asymmetry": 0.83, "isotope": "67Zn", "quadrupole_coupling_size_MHz": 5.33, "highest_NQR_line_MHz": 1.45}, "Al1": {"Vzz_1e21_V_per_m2": 0.55, "asymmetry": 0.81, "Vzz_axis": "along a (towards a neighbouring Al)", "isotope": "27Al", "quadrupole_coupling_size_MHz": 1.93, "highest_NQR_line_MHz": 0.528}, "Al2": {"Vzz_1e21_V_per_m2": 0.39, "asymmetry": 0.64, "Vzz_axis": "along c (towards a neighbouring Zn)", "isotope": "27Al", "quadrupole_coupling_size_MHz": 1.38, "highest_NQR_line_MHz": 0.389}}}, "structure": {"cell": {"a": 2.913, "b": 3.987, "c": 8.655}, "sites": [["Mg", "1a", 0, 0, 0], ["Zn", "1h", 0.5, 0.5, 0.5], ["Al", "2q", 0, 0, 0.341], ["Al", "2t", 0.5, 0.5, 0.1837]], "relaxed_in": "r²SCAN", "starting_structure": "a calculated one from the Alexandria database"}, "ground_state": {"method": "r²SCAN", "program": "dft", "energy_above_hull_meV_per_atom": 83, "magnetic_order": "none"}, "notes_on_the_results": {"notes": ["At Al1, a coarser mesh of k-points changes the gradient by 5%.", "At Al2, a coarser mesh of k-points changes the gradient by 6%.", "By Löwdin's projections, Al1's p orbital along the axis of Vzz holds 0.73 electrons, and the two across it 0.84 each on average; Al2's p orbital along the axis of Vzz holds 0.89 electrons, and the two across it 0.81 each on average. These counts move charge from anions to cations, so they compare only between sites with like neighbours, and to about 0.03 electron. In our tests an imbalance of under 0.2 electron followed the gradient poorly.", "At Mg and Zn, a coarser mesh of k-points may change the gradient by up to a quarter, or by 0.04 × 10²¹ V/m² where it is small.", "Where the asymmetry is near 1, Vzz's sign and axis say little."]}, "run_times": {"this_property": ["r²SCAN single point with electric field gradients (6 atoms, 3,920 k-points): 12 s on 16 vCPUs (Intel Xeon).", "r²SCAN single point with electric field gradients (6 atoms, 1,872 k-points): 25 s on 4 vCPUs (Intel Xeon).", "r²SCAN single point (6 atoms, 864 k-points): 19 s on 4 vCPUs (Intel Xeon).", "Together these used 6.1 vCPU-minutes."]}}